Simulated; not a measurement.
{"material": "YSi", "space_group": "Cmcm (63)", "method": "Plane-wave PAW DFT in our DFT code, on a perfect, fully ordered crystal, which may really be disordered, or stable only at another pressure or temperature. The main method, r²SCAN, relaxed it at 0 K within its space group, and searched its primitive cell for a lower electronic or magnetic state. Its Fermi surface is in r²SCAN, PBEsol, LAK (the meta-GGA of Lebeda, Aschebrock and Kümmel), HSE06 and r²SCAN with spin–orbit coupling, all from that structure and any moments, with no further search. Spin–orbit coupling is left out unless it's named. The interpolated bands were cut into sheets at a row of energies, for a thermal mean at 295 K, and Chambers's formula was summed over the electrons' semiclassical orbits on them, without magnetic breakdown. Except in any section on phonons, the scattering isn't calculated. Every state is assumed to have either the same mean free path λ or the same relaxation time, whose size then cancels from the weak-field Hall coefficient.", "definitions": "The Hall tensor R is that of E = (R B) × J, and is negative for electrons. Its mean is a third of its trace. The Hall density is 1/|eR|, from that mean, and counts the carriers only for a single round pocket. ρλ is the resistivity times an equal path, and its mean is that of the mean conductivity. The Hall mobility is the size of the mean R over the mean resistivity, so in an anisotropic metal it mixes directions. It's left out where the anisotropy is extreme, or puts it above the mobility for every choice of axes. The ballistic conductance is per area of the named plane. x lies along a, y in the plane of a and b, and z at right angles to both.", "tests": "Our tests, as shares of a Hall tensor's largest component (or of 0.5e-10 m³/C, if that is more), for assumed scattering: in the main method, finer meshes and sheets moved about 4,000 metals' tensors at 0 K by a median 0.3%, about one in 100 by over 10%, and the worst by 56%. Our own sum over the triangles stands in for the orbits where the usual sheets failed, where ρλ differs over tenfold between directions, or where the tensors at 0 and 295 K lie very far apart. In PBEsol, VASP with BoltzTraP2 repeated 131 cells of up to 8 atoms within a median 2.5% for equal paths and 5% for equal times, though a tenth were over about 20% off, and the worst 73%. The finer settings moved the mean transverse magnetoresistance at 100 T nm by a median 0.3% of itself and up to 20%, where it's over 0.001%. HSE06's k-mesh is twice as coarse as the others', and neither it nor the phonons' meshes were tested.", "lab_check": "Our Hall coefficients missed their lab check, which was fixed beforehand for equal paths. In 15 nonmagnetic compounds at room temperature, two of them silicides and none an aluminide, the main method's differed from the measured ones by a median 59%, with one sign wrong, and 5 of 14 elements' signs were wrong too. For equal times the compounds' differed by 57%, with no sign wrong. With the phonons' own scattering they differed by 39%, with no sign wrong, in the 14 that gave a value. Most of the measurements are of films or were read off figures, and three doubtful ones were left out. Other studies of three of our worst misses, which we looked for only afterwards, differ from those used by up to tenfold and lie nearer to ours, so these figures may overstate our errors up to twofold.", "series": ["The Si–Y system: Hall coefficients", "Crystals in Cmcm with 2 Si and 2 X in the primitive cell: Hall coefficients", "Crystals in Cmcm with 2 Y and 2 X in the primitive cell: Hall coefficients"], "doubts": ["Some of these results are doubtful; see the notes after them."], "with_the_phonons'_scattering": {"method": "The linearised Boltzmann equation was solved at 295 K, at each functional's own 0 K lattice and without spin–orbit coupling, with harmonic phonons and their couplings from density-functional perturbation theory. It leaves out thermal expansion, anharmonicity, defects and all other scattering. The mean free path is ρλ over the resistivity, averaged over three axes.", "by_method": {"r²SCAN": {"Hall_coefficient_1e-10_m3_C": {"field along a": 1.12, "field along b": 5.36, "field along c": 6.74, "mean": 4.41}, "resistivity_uohm_cm": {"along a": 71.5, "along b": 37.1, "along c": 11.7, "mean": 23.8}, "mean_free_path_nm": 8.06, "Hall_mobility_cm2_V_s": 19.0, "cell_lengths_A": [4.285, 10.562, 3.841]}, "PBEsol": {"Hall_coefficient_1e-10_m3_C": {"field along a": 0.981, "field along b": 4.39, "field along c": 5.38, "mean": 3.58}, "resistivity_uohm_cm": {"along a": 66.0, "along b": 34.9, "along c": 11.2, "mean": 22.6}, "mean_free_path_nm": 8.06, "Hall_mobility_cm2_V_s": 16.0, "cell_lengths_A": [4.232, 10.459, 3.807]}, "RPBE": {"Hall_coefficient_1e-10_m3_C": {"field along a": 0.931, "field along b": 4.61, "field along c": 6.77, "mean": 4.1}, "resistivity_uohm_cm": {"along a": 73.7, "along b": 38.9, "along c": 12.2, "mean": 24.7}, "mean_free_path_nm": 7.68, "Hall_mobility_cm2_V_s": 17.0, "cell_lengths_A": [4.31, 10.64, 3.867]}}, "the_resistivity's_lab_check": "This method missed its lab check. At room temperature the main method differed from the measured phonon-limited resistivities of 10 compounds by a factor of 1.6 on average (7 too low). Studies of one compound can differ by 70%. It differed from 16 less certain values, most of which include defects' resistance, by a factor of 1.9 on average (15 too low)."}, "Hall_coefficient_at_295_K_for_assumed_scattering_1e-10_m3_C": {"r²SCAN": {"equal_mean_free_paths": {"field along a": 0.291, "field along b": 2.45, "field along c": 0.921, "mean": 1.22}, "equal_relaxation_times": {"field along a": 0.932, "field along b": 7.24, "field along c": 5.15, "mean": 4.44}}, "PBEsol": {"equal_mean_free_paths": {"field along a": 0.284, "field along b": 1.88, "field along c": -0.29, "mean": 0.626}, "equal_relaxation_times": {"field along a": 0.884, "field along b": 6.2, "field along c": 4.33, "mean": 3.81}}, "LAK": {"equal_mean_free_paths": {"field along a": 0.27, "field along b": 2.77, "field along c": 0.8, "mean": 1.28}, "equal_relaxation_times": {"field along a": 0.965, "field along b": 7.69, "field along c": 4.84, "mean": 4.5}}, "HSE06": {"equal_mean_free_paths": {"field along a": 0.226, "field along b": 2.23, "field along c": 0.62, "mean": 1.02}, "equal_relaxation_times": {"field along a": 0.874, "field along b": 6.78, "field along c": 5.12, "mean": 4.26}}, "r²SCAN with spin–orbit coupling": {"equal_mean_free_paths": {"field along a": 0.278, "field along b": 2.44, "field along c": 1.01, "mean": 1.25}, "equal_relaxation_times": {"field along a": 0.911, "field along b": 7.26, "field along c": 5.16, "mean": 4.44}}}, "its_mean_for_equal_paths": {"sign": "All 5 methods with a value have it positive, though they share that assumption.", "range_across_methods_1e-10_m3_C": 0.654, "as_percent_of_their_mean_size": 61.0}, "from_that_mean": {"r²SCAN": {"sign": "as of holes", "Hall_density_1e22_per_cm3": 5.11, "Hall_density_per_atom": 1.11, "Hall_mobility_for_each_nm_of_path_cm2_V_s": 0.687}, "PBEsol": {"sign": "as of holes", "Hall_density_1e22_per_cm3": 9.97, "Hall_density_per_atom": 2.17, "Hall_mobility_for_each_nm_of_path_cm2_V_s": 0.361}, "LAK": {"sign": "as of holes", "Hall_density_1e22_per_cm3": 4.88, "Hall_density_per_atom": 1.06, "Hall_mobility_for_each_nm_of_path_cm2_V_s": 0.715}, "HSE06": {"sign": "as of holes", "Hall_density_1e22_per_cm3": 6.1, "Hall_density_per_atom": 1.32, "Hall_mobility_for_each_nm_of_path_cm2_V_s": 0.578}, "r²SCAN with spin–orbit coupling": {"sign": "as of holes", "Hall_density_1e22_per_cm3": 5.01, "Hall_density_per_atom": 1.09, "Hall_mobility_for_each_nm_of_path_cm2_V_s": 0.7}}, "by_band_in_r²SCAN_for_equal_paths": {"about": "The bands near the Fermi level, upwards in energy, but for those with next to no part. Two that a screw axis sticks together on a face of the zone count as one.", "bands": [{"percent_of_the_conductivity": 100.0, "part_of_the_mean_Hall_coefficient_1e-10_m3_C": 1.22}]}, "magnetoresistance": {"about": "The rise of the resistivity in a field, in % and to no finer than 0.001, for equal paths. It depends only on the field times the path. A mean is over fields and currents along x, y and z. These values have no lab check.", "transverse_mean": {"r²SCAN": {"100 T nm": 0.64, "1000 T nm": 29.0}, "PBEsol": {"100 T nm": 0.64, "1000 T nm": 30.0}, "LAK": {"100 T nm": 0.64, "1000 T nm": 28.0}, "HSE06": {"100 T nm": 0.63, "1000 T nm": 29.0}, "r²SCAN with spin–orbit coupling": {"100 T nm": 0.78, "1000 T nm": 29.0}}, "longitudinal_mean": {"r²SCAN": {"100 T nm": 0.36, "1000 T nm": 18.0}, "PBEsol": {"100 T nm": 0.35, "1000 T nm": 18.0}, "LAK": {"100 T nm": 0.35, "1000 T nm": 17.0}, "HSE06": {"100 T nm": 0.34, "1000 T nm": 16.0}, "r²SCAN with spin–orbit coupling": {"100 T nm": 0.36, "1000 T nm": 17.0}}, "in_r²SCAN_at_100_T_nm": {"field along x": {"current along x": 0.72, "current along y": 1.0, "current along z": 0.16}, "field along y": {"current along x": 1.4, "current along y": 0.32, "current along z": 0.2}, "field along z": {"current along x": 0.57, "current along y": 0.51, "current along z": 0.045}}}, "Fermi_surface": {"r²SCAN": {"rho_lambda_1e-16_ohm_m2": {"along a": 58.8, "along b": 33.4, "along c": 8.2, "mean": 17.8}, "mean_speed_1e5_m_s": 5.2, "ballistic_conductance_1e15_S_m2": {"(001)": 0.693, "(100)": 0.189, "(010)": 0.282, "(110)": 0.208, "(101)": 0.534, "(011)": 0.656, "(111)": 0.518}}, "PBEsol": {"rho_lambda_1e-16_ohm_m2": {"along a": 54.2, "along b": 31.8, "along c": 8.13, "mean": 17.4}, "mean_speed_1e5_m_s": 4.76, "ballistic_conductance_1e15_S_m2": {"(001)": 0.702, "(100)": 0.199, "(010)": 0.293, "(110)": 0.217, "(101)": 0.543, "(011)": 0.665, "(111)": 0.527}}, "LAK": {"rho_lambda_1e-16_ohm_m2": {"along a": 59.2, "along b": 33.7, "along c": 8.25, "mean": 17.9}, "mean_speed_1e5_m_s": 5.39, "ballistic_conductance_1e15_S_m2": {"(001)": 0.689, "(100)": 0.189, "(010)": 0.28, "(110)": 0.208, "(101)": 0.53, "(011)": 0.652, "(111)": 0.514}}, "HSE06": {"rho_lambda_1e-16_ohm_m2": {"along a": 56.6, "along b": 33.9, "along c": 8.19, "mean": 17.7}, "mean_speed_1e5_m_s": 5.98, "ballistic_conductance_1e15_S_m2": {"(001)": 0.695, "(100)": 0.194, "(010)": 0.28, "(110)": 0.212, "(101)": 0.536, "(011)": 0.658, "(111)": 0.519}}, "r²SCAN with spin–orbit coupling": {"rho_lambda_1e-16_ohm_m2": {"along a": 58.7, "along b": 33.4, "along c": 8.21, "mean": 17.8}, "mean_speed_1e5_m_s": 5.19, "ballistic_conductance_1e15_S_m2": {"(001)": 0.692, "(100)": 0.189, "(010)": 0.282, "(110)": 0.208, "(101)": 0.533, "(011)": 0.656, "(111)": 0.518}}}, "at_0_K": {"Hall_coefficient_1e-10_m3_C": {"r²SCAN": {"equal_mean_free_paths": {"field along a": 0.234, "field along b": 2.46, "field along c": 1.07, "mean": 1.25}, "equal_relaxation_times": {"field along a": 0.885, "field along b": 7.21, "field along c": 5.23, "mean": 4.44}}}, "largest_change_of_a_component_with_finer_meshes_and_sheets_in_r²SCAN": {"equal_mean_free_paths": {"1e-10_m3_C": 0.005, "percent_of_the_largest_component": 0.2}, "equal_relaxation_times": {"1e-10_m3_C": 0.01, "percent_of_the_largest_component": 0.1}}}, "copper_calculated_likewise": {"Hall_coefficient_at_295_K_1e-10_m3_C": {"with_the_phonons'_scattering": {"r²SCAN": -0.399, "PBEsol": -0.389, "RPBE": -0.477}, "equal_mean_free_paths": {"r²SCAN": -0.357, "PBEsol": -0.358, "LAK": -0.35, "HSE06": -0.375}, "equal_relaxation_times": {"r²SCAN": -0.452, "PBEsol": -0.453, "LAK": -0.444, "HSE06": -0.472}}, "transverse_magnetoresistance_at_100_T_nm_percent": {"r²SCAN": 0.027, "PBEsol": 0.027, "LAK": 0.027, "HSE06": 0.028}}, "structure_in_r²SCAN": {"conventional_cell": {"lengths_A": [4.2848, 10.5619, 3.841], "angles_deg": [90.0, 90.0, 90.0]}, "primitive_vectors_A": [[2.1424, -5.2809, 0.0], [2.1424, 5.2809, 0.0], [0.0, 0.0, 3.841]], "fractional_sites": [["Y", 0.1404, 0.8596, 0.75], ["Y", 0.8596, 0.1404, 0.25], ["Si", 0.4244, 0.5756, 0.75], ["Si", 0.5756, 0.4244, 0.25]]}, "notes_on_the_results": {"doubts": ["In HSE06 the program warned of a possible lower state, with a gap or unpaired spins, though true metals can get that warning too. None was searched for.", "In r²SCAN its ρλ differs 7.2-fold between directions, so a polycrystal's Hall coefficient can lie far from this mean."]}, "run_times": ["r²SCAN relaxation of the crystal, with a search for lower electronic states, in our DFT code (4 atoms): 88 s on 16 vCPUs (AMD EPYC).", "r²SCAN Fermi sheets at 295 K, with their orbits in a magnetic field, in our DFT code (4 atoms): 65 s on 16 vCPUs (AMD EPYC).", "r²SCAN Fermi sheets at 0 K, with their orbits in a magnetic field, in our DFT code, 2 runs (4 atoms): 20 to 40 s each on 16 vCPUs (AMD EPYC 9755, Intel Xeon).", "PBEsol Fermi sheets at 295 K, with their orbits in a magnetic field, in our DFT code (4 atoms): 35 s on 16 vCPUs (AMD EPYC).", "LAK Fermi sheets at 295 K, with their orbits in a magnetic field, in our DFT code (4 atoms): 72 s on 16 vCPUs (AMD EPYC).", "HSE06 Fermi sheets at 295 K, with their orbits in a magnetic field, in our DFT code (4 atoms): 47 s on 16 vCPUs (AMD EPYC).", "r²SCAN with spin–orbit coupling Fermi sheets at 295 K, with their orbits in a magnetic field, in our DFT code (4 atoms): 112 s on 16 vCPUs (AMD EPYC).", "r²SCAN phonons and their Hall coefficient, in our DFT code (4 atoms): 489 s on 32 vCPUs (AMD EPYC).", "PBEsol relaxation of the crystal, with a search for lower electronic states, in our DFT code (4 atoms): 52 s on 32 vCPUs (AMD EPYC).", "PBEsol phonons and their Hall coefficient, in our DFT code (4 atoms): 706 s on 32 vCPUs (AMD EPYC 9755).", "RPBE relaxation of the crystal, with a search for lower electronic states, in our DFT code (4 atoms): 53 s on 32 vCPUs (AMD EPYC).", "RPBE phonons and their Hall coefficient, in our DFT code (4 atoms): 625 s on 32 vCPUs (Intel Xeon)."]}